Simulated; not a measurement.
{"formula": "CaIn2P2", "space_group": "P6_3/mmc", "property": "point defect", "of": {"defect": "C on P's site"}, "method": {"name": "HSE06 supercell at one k-point, with the atoms held where r²SCAN left them after a search in PBEsol, and corrected for its size", "program": "VASP 6.6.1, with our DFT code for the band gap and the permittivities, and pydefect 0.10.1 for the correction", "known_error": "Only two deep acceptors' levels were checked, which were 0.06 and 0.13 eV deeper than measured."}, "notes": ["Charges from +1 to −1 were calculated, in a supercell of 70 atoms whose images lie 10.7 Å apart. There, at one mean-value k-point, away from Γ, VASP relaxed ten defect structures with PBEsol, and then, with r²SCAN, the best at each charge that the defect held. A relaxation stops, often at its first step in the second functional, once it is predicted to gain under 4 meV more in the first or 8 meV in the second, and that gain is counted. One that runs out of steps may have up to 50 meV left. The size correction (after Kumagai and Oba) uses a static permittivity of 15.9 to 19.5 by axis.", "Only the nearest neighbours are listed, so longer bonds may be left out.", "A shallow level's depth isn't the hybrid's own, since the model takes its mass and permittivity from the study in r²SCAN."], "structure": {"cell": {"a": 4.048, "c": 17.479}, "sites": [["Ca", "2a", 0, 0, 0], ["In", "4f", "1/3", "2/3", 0.1701], ["P", "4f", "1/3", "2/3", 0.6027]], "relaxed_in": "r²SCAN", "starting_structure": "a measured one from the Crystallography Open Database"}, "values": {"host_band_gap_eV": 1.12, "stable_charges": [0, -1], "transition_levels": [{"charges": "0/-1", "above_valence_band_eV": 0.01, "below_conduction_band_eV": 1.11, "kind": "shallow acceptor"}]}, "ground_state": {"method": "r²SCAN", "program": "our DFT code", "energy_above_hull_meV_per_atom": 0, "magnetic_order": "none"}, "notes_on_the_results": {"notes": ["VASP then ran HSE06 on two of the defect's structures and on the perfect cell, with the atoms held. Those are the states that were stable in r²SCAN or might become so, and the hybrid hasn't tested any other charge. The valence-band top is the perfect cell's highest level, moved by r²SCAN's step from its k-point to the true top, and the gap of 1.1 eV is HSE06's by our DFT code.", "As the Fermi level rises through the gap, the defect's charge goes from 0 to −1. (0/−1) is shallow: no deeper state of its hole was found, and a hydrogen-like model with a calculated band mass of 0.22 free-electron masses binds it by roughly 0.01 eV. No positive state was found to be stable in the gap.", "Counting from the valence-band top, the study from r²SCAN's energies, in the same gap, has (0/−1) shallow, about 0.01 eV from the valence-band top by a hydrogen-like model.", "At a charge of −1, it has 3 In at 2.33 Å and 3 Ca at 2.66 Å, where P had 3 In at 2.62 Å and 3 Ca at 2.95 Å.", "The remaining notes are on the crystal's structure and ground state.", "At its size, the gap in r²SCAN is typically 20 to 40% too narrow, by our tests, and can be under half the real one."]}, "run_times": {"this_property": ["Our DFT code, r²SCAN single point (10 atoms, 72 k-points): 11 s on 4 vCPUs (Intel Xeon Platinum 8488C).", "Our DFT code, HSE06 single point with band energies (10 atoms, 98 k-points, bands at 3 k-points): 84 s on 16 vCPUs (AMD EPYC).", "Our DFT code, r²SCAN single point with band energies (10 atoms, 98 k-points, bands at 4 k-points): 9 s on 4 vCPUs (AMD EPYC).", "Our DFT code, r²SCAN DFPT Γ-point phonons, permittivity and Born charges with their ground state (10 atoms, 128 k-points, further k-points of its own for the field's response): 95 s on 16 vCPUs (Intel Xeon).", "pydefect, finite-size charge corrections, 10 runs: 2 s each on 4 vCPUs, summing to 20 s.", "Its runs, timed or not, include those on the perfect crystal, and the semilocal search for the defect's structures."]}}